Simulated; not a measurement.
{"formula": "La2Pt5Ge", "space_group": "Cm", "property": "optical response and colour of a metal", "method": {"name": "r²SCAN", "program": "dft", "known_error": "In our tests on 21 metals, its reflectance near 633 nm missed the measured one by 4 percentage points in the median, but by 19 to 28 in copper, TiN and AuAl₂, and in an earlier test by 38 in VN."}, "notes": ["The spectrum is that of independent particles, without local fields or spin–orbit coupling. The free electrons' damping isn't calculated, but taken as 0.1 eV. The transitions between bands are smeared by 0.1 eV, and their lifetimes, which would smooth peaks and dips, are left out.", "A reflectance is a flat surface's at normal incidence, and the colour is that of its mirror reflection in daylight. They and ε are means over polarisations. The film is free-standing and has that mean ε, and the sunlight is AM1.5G. The sphere is far smaller than the wavelength, and a value for a range is a mean over photon energy.", "r²SCAN misplaces the f levels of La, so the transitions from or to them are unreliable.", "The lowest plasmon is taken as the first energy at which ε₁ rises through zero with an ε₂ under 2, or under 5 if that zero is sharp. The strongest peak of energy loss can lie far higher. Over 8 eV ε₁ often grazes zero, so the plasmon can be many eV wide, and another zero could have counted. Its energy hasn't been tested against measurement."], "structure": {"cell": {"a": 10.317, "b": 5.655, "c": 6.782, "beta": 120.96}, "sites": [["La", "2a", 0, 0, 0], ["La", "2a", 0.4516, 0, 0.3985], ["Pt", "2a", 0.0135, 0, 0.5325], ["Pt", "4b", 0.2259, 0.2436, 0.9111], ["Pt", "4b", 0.2402, 0.2452, 0.5123], ["Ge", "2a", 0.7488, 0, 0.2181]], "relaxed_in": "r²SCAN", "starting_structure": "a calculated one from the Alexandria database"}, "values": {"unscreened_plasma_energy_of_free_electrons_eV": 3.82, "least_unscreened_plasma_energy_over_polarisations_eV": 2.64, "polarisation_of_plasmon_and_onset": "in the direction in which the crystal conducts best", "lowest_plasmon_eV": 11.6, "interband_onset_eV": null, "reflectance_percent": {"450 nm": 47, "550 nm": 50, "633 nm": 53, "650 nm": 53}, "permittivity_at_633_nm": {"ε1": -0.35, "ε2": 18}, "interband_ε2": {"0.5 eV": 61, "0.75 eV": 48, "1 eV": 27, "1.25 eV": 25, "1.5 eV": 23, "2 eV": 18, "3 eV": 13, "5 eV": 9.0}, "plasmonic_quality_−ε1/ε2_at_633_nm": 0.02, "colour_CIELAB": {"L*": 77, "a*": 1, "b*": 4, "C*": 4}, "sunlight_absorbed_by_an_opaque_piece_percent": 44, "daylight_through_a_10_nm_film_percent": 28, "width_of_hyperbolic_range_eV": 0.0, "absorption_of_a_small_sphere_in_water_um2_per_um3": {"400 to 700 nm": 16, "700 to 1350 nm": 5.8}, "mean_interband_ε2_from_800_to_2500_nm": 35}, "ground_state": {"method": "r²SCAN", "program": "dft", "energy_above_hull_meV_per_atom": 74, "magnetic_order": "none"}, "notes_on_the_results": {"notes": ["The free electrons' plasma energy is 3.82 eV (4.8 at 8° from c, 3.8 along b and 2.6 nearly perpendicular to the bc plane). The plasmon is given for light polarised in the direction in which the crystal conducts best. With the transitions between bands, the lowest plasmon lies at 11.60 eV, where that polarisation's ε₁ rises through zero and ε₂, with the free electrons' part, is 1.5.", "For light polarised in the direction in which the crystal conducts best, the ε₂ of the transitions between bands is already over 1 at 0.3 eV, the lowest energy that is looked at, so no onset is given. A clear window, in which it stays under 1 just above the plasmon, is looked for only where the plasmon lies under 5 eV.", "At 633 nm, by axis, ε is −6.8 + 19i along c, 0.69 + 21i along b and 5.1 + 15i perpendicular to the bc plane. Depending on the polarisation, the reflectance runs from 45 to 61%, a contrast of 16 points.", "The absorption of a small sphere of it in water has no strong, clear peak between 0.5 and 5 eV, but rises to 55 μm² per μm³ by 5 eV. The sphere's plasmon needs ε₁ near −3.5 and a small ε₂.", "From 0.92 eV to 5.01 eV, ε₁ is negative for one polarisation and positive for another, and that is the widest of several such stretches. But to count as hyperbolic it has to be larger in size than ε₂ in both, and no such range is 0.05 eV wide. Within that stretch it comes nearest at 2.33 eV, where ε is −4.8 + 13i at 6° from c and 4.6 + 13i nearly perpendicular to the bc plane."]}, "run_times": {"this_property": ["r²SCAN single point with independent-particle optics (8 atoms, 384 k-points, 163 bands, k·p interpolation between the k-points): 3.3 min on 4 vCPUs (AMD EPYC)."]}}